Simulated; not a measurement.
{"formula": "AgIn5Se8", "space_group": "P-42m", "property": "point defect", "of": {"defect": "Sn on In's site", "site": ["In", "4m", 0, 0.5, 0.2453]}, "method": {"name": "HSE06 supercell at one k-point, with the atoms held where r²SCAN+rVV10 left them after a search in PBEsol, and corrected for its size", "program": "VASP 6.6.1, with our DFT code for the band gap and the permittivities, and pydefect 0.10.1 for the correction"}, "notes": ["Charges from +1 to −1 were calculated, in a supercell of 56 atoms whose images lie 11.6 Å apart. There, at one mean-value k-point, away from Γ, VASP relaxed twelve defect structures with PBEsol, and then, with r²SCAN+rVV10, the best at each charge that the defect held. A relaxation stops, often at its first step in the second functional, once it is predicted to gain under 4 meV more in the first or 8 meV in the second, and that gain is counted. One that runs out of steps may have up to 50 meV left. The size correction (after Kumagai and Oba) uses a static permittivity of 10.4 to 11.5 by axis. Of two sites it is on the one that is lowest at a charge of +1, by 0.32 eV in PBEsol. Its other charges were started only there, and on another site its levels may differ.", "Only the nearest neighbours are listed, so longer bonds may be left out.", "The remaining notes are on the crystal's structure and ground state.", "A real form can lie above another if it is made at high pressure or temperature. DFT can also misrank two forms, as r²SCAN puts rutile above anatase, and hcp Co above bcc.", "r²SCAN+rVV10 puts Cu's and Ag's filled d levels too high, so such a compound's gap is typically 0.6 to 1.1 eV too narrow, and can close."], "caution": "Some of these results are doubtful; see the notes after them.", "structure": {"cell": {"a": 5.799, "c": 11.761}, "sites": [["Ag", "1a", 0, 0, 0], ["In", "1b", 0.5, 0.5, 0.5], ["In", "4m", 0, 0.5, 0.2453], ["Se", "4n", 0.225, 0.225, 0.3883], ["Se", "4n", 0.2754, 0.2754, 0.8836]], "relaxed_in": "r²SCAN+rVV10", "starting_structure": "a measured one from the Crystallography Open Database"}, "values": {"host_band_gap_eV": 1.18, "stable_charges": [1, 0], "further_charges_may_be_stable": true, "transition_levels": [{"charges": "+1/0", "above_valence_band_eV": null, "below_conduction_band_eV": null}]}, "ground_state": {"method": "r²SCAN+rVV10", "program": "our DFT code", "energy_above_hull_meV_per_atom": 6, "magnetic_order": "none"}, "notes_on_the_results": {"notes": ["VASP then ran HSE06 on three of the defect's structures and on the perfect cell, with the atoms held. Those are the states that were stable in r²SCAN or might become so, and the hybrid hasn't tested any other charge. The valence-band top is the perfect cell's highest level, moved by r²SCAN's step from its k-point to the true top, and the gap of 1.2 eV is HSE06's by our DFT code.", "As the Fermi level rises through the gap, the defect's charge goes from +1 to 0. (+1/0) isn't settled: at a charge of 0, not every starting structure settled in the search for a distortion that traps its electron. It isn't known whether the defect can turn negative.", "Counting from the valence-band top, the study from r²SCAN+rVV10's energies, in the same gap, has (+1/0) at 1.14 eV.", "At a charge of +1, it has 4 Se at 2.52 to 2.61 Å, where In had 4 Se at 2.56 to 2.66 Å.", "These further numbers aren't settled. By HSE06's own states, at +1, 0 and −1, (+1/0) lies 0.09 eV inside the conduction band.", "The remaining notes are on the crystal's structure and ground state.", "The crystal lies 6 meV per atom above another structure of this formula, one built by analogy with a form of AgIn₅S₈, in space group F-43m."], "on_the_method": {"known_error": "Twenty donors' levels were 0.13 eV from measured ones on average, but the eight deeper than 0.1 eV were 0.3 off and the worst 1.2."}}, "run_times": {"this_property": ["Our DFT code, r²SCAN single point, 2 runs (14 atoms): 17 s (32 k-points) and 29 s (100 k-points) on 4 vCPUs (AMD EPYC).", "Our DFT code, r²SCAN single point with band energies (14 atoms, 64 k-points, bands at 59 k-points): 21 s on 16 vCPUs (AMD EPYC).", "Our DFT code, r²SCAN single point with band energies (14 atoms, 64 k-points, bands at 14 k-points): 31 s on 4 vCPUs (AMD EPYC).", "Our DFT code, HSE06 single point with band energies (14 atoms, 75 k-points, bands at 2 k-points): 4.1 min on 16 vCPUs (AMD EPYC).", "Our DFT code, r²SCAN single point with band energies (14 atoms, 75 k-points, bands at 4 k-points): 15 s on 4 vCPUs (AMD EPYC).", "Our DFT code, r²SCAN DFPT Γ-point phonons, permittivity and Born charges with their ground state (14 atoms, 100 k-points, 405-point k-mesh for the density and further k-points of its own for the field's response): 4.1 min on 16 vCPUs (AMD EPYC).", "pydefect, finite-size charge corrections, 13 runs: 2 to 3 s each on 4 vCPUs (AMD EPYC), summing to 29 s.", "Its runs, timed or not, include those on the perfect crystal, and the semilocal search for the defect's structures."]}}